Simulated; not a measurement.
{"formula": "La2Co2Rh3B4", "space_group": "Fmmm", "property": "electric field gradients and quadrupole couplings", "method": {"name": "r²SCAN", "program": "dft", "known_error": "In our tests on 74 crystals, none a known magnet or with a U, 83 quadrupole couplings lay typically 10% from the measured ones, but small ones can be far off, and in four salts with nearly degenerate d orbitals Fe's Mössbauer splittings were mostly 1.6 to 3 times too large."}, "notes": ["The gradients are for atoms at rest. Vzz is the tensor's principal value of largest size. A coupling is the size of eQVzz/h, for the isotope's tabulated quadrupole moment Q (Stone, IAEA, INDC(NDS)-0833, 2021). A site's number counts its element's sites in the structure's order.", "The gradients are those of the magnetic state, whose order, uneven filling of the orbitals or slight distortion can give a site a gradient or an asymmetry that the structure's symmetry forbids. Where it makes a site's atoms differ, the largest is given. An NQR line leaves out the hyperfine field of that order, which would split it.", "The remaining notes are on the crystal's structure and ground state.", "r²SCAN puts the magnetic metals Cr, Fe and Co too low in energy beside many of their compounds, so one that has been made can seem unstable, most of all where that element is among its competing phases."], "caution": "Some of these results are doubtful; see the notes after them.", "values": {"sites": {"La": {"Vzz_1e21_V_per_m2": -22.3, "asymmetry": 0.86, "isotope": "139La", "quadrupole_coupling_size_MHz": 111, "highest_NQR_line_MHz": 22.0}, "Co": {"Vzz_1e21_V_per_m2": -2.17, "asymmetry": 0.43, "isotope": "59Co", "quadrupole_coupling_size_MHz": 22.0, "highest_NQR_line_MHz": 4.64}, "Rh1": {"Vzz_1e21_V_per_m2": 6.65, "asymmetry": 0.63}, "Rh2": {"Vzz_1e21_V_per_m2": 6.67, "asymmetry": 0.12}, "B": {"Vzz_1e21_V_per_m2": 0.52, "asymmetry": 0.18, "Vzz_axis": "at 86° to its shortest bond (to Co)", "isotope": "11B", "quadrupole_coupling_size_MHz": 0.507, "highest_NQR_line_MHz": 0.255}}}, "structure": {"cell": {"a": 5.371, "b": 9.936, "c": 10.948}, "sites": [["La", "8i", 0, 0, 0.3537], ["Co", "8f", 0.25, 0.25, 0.25], ["Rh", "4a", 0, 0, 0], ["Rh", "8e", 0.25, 0.25, 0], ["B", "16m", 0, 0.1658, 0.1374]], "relaxed_in": "r²SCAN", "starting_structure": "a calculated one, made by putting other elements into a structure from the Materials Project or the Crystallography Open Database and relaxing it with the learned potential PET-OMat"}, "ground_state": {"method": "r²SCAN", "program": "dft", "energy_above_hull_meV_per_atom": 11, "magnetic_order": "antiferromagnetic", "kind_of_order_is_decided_in_this_method": false}, "notes_on_the_results": {"notes": ["By Löwdin's projections, B's p orbital along the axis of Vzz holds 0.83 electrons, and the two across it 0.87 each on average. These counts move charge from anions to cations, so they compare only between sites with like neighbours, and to about 0.03 electron. In our tests an imbalance of under 0.2 electron followed the gradient poorly.", "At La, Co, Rh1 and Rh2, a coarser mesh of k-points may change the gradient by up to a quarter, or by 0.04 × 10²¹ V/m² where it is small.", "Where the asymmetry is near 1, Vzz's sign and axis say little.", "The remaining notes are on the crystal's structure and ground state.", "The magnetic order is undecided, since the lowest states are too close to rank with confidence. DFT often gives a metal weak moments that the real one lacks, so this one's may not be real."]}, "run_times": {"this_property": ["r²SCAN single point with electric field gradients, 2 runs (22 atoms, spin-polarised): 50 s (405 k-points) and 63 s (720 k-points) on 16 vCPUs (AMD EPYC).", "r²SCAN single point (22 atoms, 384 k-points, spin-polarised): 57 s on 16 vCPUs (AMD EPYC).", "Together these used 45 vCPU-minutes."]}}